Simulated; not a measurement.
{"formula": "Sc5Zr4N10", "space_group": "C2/m", "property": "surface energy and work function", "of": {"face": "(2 0 -1)", "terminations": ["N, with Sc3Zr2N3 at 0.17 Å beneath it as cut", "Sc2Zr2N5, with N at 2.11 Å beneath it as cut"]}, "method": {"name": "r²SCAN on a slab", "program": "dft", "known_error": "In our r²SCAN tests, work functions were 0.2 eV too low on average and up to 0.7 (37 faces of 16 crystals), and five elements' mean surface energies within 21% of measurement; compounds' are untested."}, "notes": ["The surface stress is rough: in our test on one face of a metal, it went from 0.8 to 1.9 N/m with the mesh and the thickness.", "The cut breaks 13.8 Sc–Sc (3.17 to 3.22 Å), 9.8 Sc–N (2.24 to 2.33 Å), 9.8 Sc–Zr (3.16 to 3.29 Å), 7.9 Zr–N (2.15 to 2.29 Å) and 7.9 Zr–Zr (3.14 to 3.23 Å) bonds per nm², for the two new faces together.", "The slab's two sides differ, so its energy and stress are their means, and any pair of numbers is in the order of the terminations.", "The slab is bare and stoichiometric. A learned potential (PET-OMat) chose its cut and starting positions, from which r²SCAN relaxed it, with its middle held. A reconstruction may have been missed, and no other thickness was tried."], "values": {"mean_surface_energy_J_per_m2": 1.35, "work_function_eV": [2.73, 2.83], "mean_tensile_surface_stress_averaged_over_directions_N_per_m": 3.1, "outer_atoms_move_out_from_slab_middle_A": [{"N": 0.09}, {"Sc": -0.06, "Zr": 0.01, "N": -0.09}]}, "structure": {"cell": {"a": 10.162, "b": 4.477, "c": 10.151, "beta": 90.08}, "sites": [["Sc", "2a", 0, 0, 0], ["Sc", "4i", 0.302, 0, 0.0963], ["Sc", "4i", 0.3998, 0, 0.7992], ["Zr", "4i", 0.0931, 0, 0.6952], ["Zr", "4i", 0.1999, 0, 0.4029], ["N", "2b", 0, 0.5, 0], ["N", "2c", 0, 0, 0.5], ["N", "4i", 0.0995, 0, 0.2029], ["N", "4i", 0.199, 0, 0.9003], ["N", "4i", 0.2837, 0, 0.6041], ["N", "4i", 0.3939, 0, 0.2875]], "relaxed_in": "r²SCAN", "starting_structure": "a calculated one from the Materials Project", "slab": {"atoms": 57, "thickness_A": 13.6, "surface_cell": {"a": 4.48, "b": 11.56, "gamma": 78.8}}}, "ground_state": {"method": "r²SCAN", "program": "dft", "energy_above_hull_meV_per_atom": 45, "magnetic_order": "none"}, "run_times": {"this_property": ["The learned potential PET-OMat, first guess at the structure, which DFT may not use (19 atoms): 8 s on 4 vCPUs (Intel Xeon).", "The learned potential PET-OMat, screening and relaxations of candidate slabs, 4 runs: from 38 s (at most 112 atoms, 1 face) to 2.9 min (at most 112 atoms, 16 faces) on 16 vCPUs, summing to 6.0 min.", "r²SCAN relaxation in a fixed cell (95 atoms, 16 k-points, cell with vacuum, 6 steps): 6 s on one H100 GPU.", "r²SCAN single point (95 atoms, 36 k-points, cell with vacuum): 6 s on one H100 GPU.", "r²SCAN single point (19 atoms, 1,044 k-points): 89 s on 16 vCPUs (AMD EPYC).", "r²SCAN single point (19 atoms, 975 k-points): 2.1 min on 4 vCPUs (AMD EPYC 9R45).", "r²SCAN relaxation in a fixed cell (57 atoms, 36 k-points, cell with vacuum, 7 steps): 7 s on one H100 GPU.", "r²SCAN relaxation in a fixed cell, 2 runs (cell with vacuum): 80 s (38 atoms, 81 k-points, 7 steps) and 6.2 min (76 atoms, 35 k-points, 6 steps) on 16 vCPUs.", "r²SCAN single point (57 atoms, 65 k-points, cell with vacuum): 5.2 min on 4 vCPUs (AMD EPYC 9R45).", "r²SCAN single point, 4 runs: from 53 s (19 atoms, 1,183 k-points) to 3.3 min (38 atoms, 490 k-points) on 16 vCPUs (Intel Xeon), summing to 9.3 min.", "Together these used 7.0 vCPU-hours and 19 s of an H100.", "These runs were for 4 cuts of its faces together."]}}